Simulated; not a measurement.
{"film": "amorphous In–Ga–Zn oxide (In:Ga:Zn = 1:1:4)", "defect": "one H in an oxygen vacancy", "method": "Plane-wave PAW DFT in VASP 6.6.1, with the potentials In_d, Ga_d_GW, Zn, O and H, at 450 eV, in a periodic amorphous cell of about 72 metal atoms, made self-consistent at the one k-point (¼, ¼, ¼). Each run begins with a rough one in PBEsol, which in a charged cell gives a BRMIX warning, as it starts from neutral atoms. Every run is a single point at a structure that r²SCAN relaxed in our DFT code, in a cell that a learned potential had quenched. A defect's structure is a minimum from a search about one site. It needn't be the lowest there, nor its charge the stable one. The cell has one defect for about 100 O, and a uniform background cancels any charge. Its O are matched to the perfect film's by the least movement, which also names any vacant site, and a distance from the defect is from the nearest of that site and its H. r²SCAN and LAK are meta-GGAs, and HSE06 is a screened hybrid. A quadrupole coupling, as NMR sees it, is C_Q = eQV_zz/h, where V_zz is the largest principal value in size of the electric field gradient at the nucleus, with the atoms at rest and no spin. η is that tensor's asymmetry, from 0 to 1, and near 1 the sign of C_Q means little. Q is 2.85783 for ²H, −25.58 for ¹⁷O, 772 for ¹¹⁵In, 107 for ⁷¹Ga and 122 for ⁶⁷Zn, in mb (Pyykkö, Mol. Phys. 116, 1328, 2018), the last good to 8%. The cores are frozen, so their polarisation is left out. The atoms described are any H, any hydroxyl's O, the nearest metal to any H on metal and, where electrons are trapped, the nearby metal or pair of metals whose spheres gain most s electrons in r²SCAN. Beside an H, those must also match the metals that hold the electrons in our DFT code. If that leaves no O or no metal, the most changed one is added, which is that within 4 Å whose 1s level the defect moves most, up or down. In, Ga and Zn count as bonded to O within 2.65, 2.35 and 2.5 Å, and to H within 2.45, 2.2 and 2.25, and H to O within 1.3.", "film's_making": "The film is modelled by 6 cubic, periodic and stoichiometric cells of 156 atoms, with no surface and no hydrogen of their own. A learned potential cooled each from a melt, at 10 K/ps from 1,900 to 700 K, at no pressure. 2 more of this film's cells were dropped for beginning to crystallise. r²SCAN relaxed the cells to zero pressure, though a cube keeps a shear stress of about 1 GPa, and aged them: it put a vacancy (neutral, and +2) or a proton at each O, or a hydride beside each metal atom, relaxed, undid that and relaxed again, and kept any form that was over 0.04 eV lower with no O–O or metal–metal bond. A wider search can still find lower ones. A sputtered or ALD film isn't made so, and its structure may differ.", "known_errors": "Against PySCF's r²SCAN with all electrons in 11 small molecules, the gradients at In, Ga and Zn were on average 10 to 12% too small with the usual potentials, and 2 to 4% with semicore ones, which free the next s and p shells. With either they were about 4% too small at O, and 3% too large at H. In four cells of amorphous InGaZnO₄, semicore potentials raised In's by 10%, Ga's by 9% and Zn's by 4%. No value here is corrected for that. In five defects' cells with the usual potentials, a cutoff of 600 eV or four k-points moved an element's in r²SCAN by under 1% on average. No larger cell was tried, and no second code has repeated a film.", "lab_check": "Against seven measured couplings of Zn, Ga and O in crystalline oxides and hydroxides, r²SCAN's median miss was 20%, which misses our bar of 15%, LAK's 20% and HSE06's 18%. r²SCAN's were 20 to 26% too small at three Ga, 43% at the one Zn, and up to 17% too large at three O. With semicore potentials, which we tried afterwards, its median miss was 18%. We found none at In or H, or in a film.", "series": "Quadrupole couplings: single H atoms in oxygen vacancies in amorphous In–Ga–Zn oxide (In:Ga:Zn = 1:1:4)", "cell": {"name": "cell 4, site 130", "atoms_with_no_defect": "In12 Ga12 Zn48 O84", "side_Å": 12.52, "film's_density_g/cm³": 5.7}, "charge": "−1", "hydrogen_is": "H on metal", "metals_about_the_vacant_site_in_the_perfect_film": "InZn2", "atoms_within_4_Å_of_the_defect_or_described_below,_by_their_numbers_in_this_cell,_xyz_in_Å": "the vacant site: -0.19 -0.35 0.06; H 155: 0.00 0.00 0.00; Zn 42: -0.35 1.40 0.86; Zn 37: 0.39 0.22 -1.66; In 2: -0.11 -2.38 1.60; O 134: -1.13 1.57 -2.07; Zn 53: 1.92 -0.03 2.11; O 107: 1.05 1.70 2.14; O 84: 0.05 -1.39 -2.69; O 86: -1.79 1.07 2.15; O 127: 2.05 1.27 -1.84; Ga 23: -0.85 -2.69 -1.79; O 120: -2.25 -2.00 1.67; O 126: -0.41 -3.50 -0.17; O 145: 0.17 -0.90 3.16; O 137: -0.96 3.19 0.24; O 85: -2.56 -2.04 -1.56; O 116: 3.32 0.08 0.70; Zn 70: -3.45 -1.60 0.13; Ga 13: -2.12 2.83 -1.20; In 10: -2.08 -0.65 3.34; Zn 31: -3.29 1.82 1.31; Ga 19: 2.54 -2.94 2.17", "about_this_form": ["A wider search in r²SCAN has since found a lower form at this site and charge.", "Its H is bonded as at charge +1, and metals nearby trap the two further electrons. Except in Ga-rich films with no In, such forms nearly always lie over their site's form at +1 in HSE06, even with the Fermi level at the conduction edge.", "The film doesn't go back once this defect is undone, so its changes include a lasting rearrangement."], "nuclei": [{"nucleus": "²H of atom 155", "is": "an H on metal", "neighbours_(and_how_many_O_each_metal_has)": "Zn at 1.68 Å (3 O), Zn at 1.72 Å (3 O); nearest O at 2.83 and 2.93 Å", "C_Q_MHz": {"r²SCAN": 0.048, "LAK": 0.049, "HSE06": 0.05}, "η": {"r²SCAN": 0.73, "LAK": 0.73, "HSE06": 0.73}}, {"nucleus": "¹⁷O of atom 116", "is": "the most changed O within 4 Å", "neighbours_(and_how_many_O_each_metal_has)": "Zn at 1.91 Å (4 O), Zn at 1.98 Å (4 O), Zn at 1.99 Å (4 O)", "from_the_defect_Å": 3.39, "in_the_perfect_film": "Ga at 1.87 Å (4 O), Zn at 1.96 Å (4 O), Zn at 2.04 Å (4 O), In at 2.33 Å (6 O)", "moved_from_there_Å": 2.52, "in_the_perfect_film_in_r²SCAN": {"C_Q_MHz": 2.82, "η": 0.96}, "C_Q_MHz": {"r²SCAN": 3.85, "LAK": 3.61, "HSE06": 3.9}, "η": {"r²SCAN": 0.48, "LAK": 0.5, "HSE06": 0.5}}, {"nucleus": "⁶⁷Zn of atom 42", "is": "the nearest metal to an H on metal", "neighbours": "O at 1.92, 1.96 and 1.98 Å; H at 1.68 Å; nearest metal Zn at 2.89 Å", "from_the_defect_Å": 1.68, "in_the_perfect_film": "O at 1.90, 1.94, 2.00 and 2.05 Å; nearest metal Zn at 2.82 Å", "moved_from_there_Å": 0.14, "in_the_perfect_film_in_r²SCAN": {"C_Q_MHz": 18.5, "η": 0.68}, "C_Q_MHz": {"r²SCAN": 6.7, "LAK": 6.9, "HSE06": 7.0}, "η": {"r²SCAN": 0.12, "LAK": 0.06, "HSE06": 0.06}}, {"nucleus": "⁷¹Ga of atom 19", "is": "a metal with a share of the trapped electrons", "neighbours": "O at 1.88, 1.96 and 2.00 Å; nearest metal In at 2.77 Å", "from_the_defect_Å": 4.32, "in_the_perfect_film": "O at 1.82, 1.87, 1.87 and 1.90 Å; nearest metal In at 2.97 Å", "moved_from_there_Å": 0.82, "s_electrons_gained_in_r²SCAN": 0.1, "in_the_perfect_film_in_r²SCAN": {"C_Q_MHz": -18.7, "η": 0.3}, "C_Q_MHz": {"r²SCAN": -18.3, "LAK": -19.5, "HSE06": -19.3}, "η": {"r²SCAN": 0.65, "LAK": 0.62, "HSE06": 0.65}}, {"nucleus": "¹¹⁵In of atom 2", "is": "a metal with a share of the trapped electrons", "neighbours": "O at 2.08, 2.12, 2.17 and 2.17 Å; nearest metal Ga at 2.77 Å", "from_the_defect_Å": 2.55, "in_the_perfect_film": "O at 2.07, 2.10, 2.12, 2.21, 2.30 and 2.33 Å; nearest metal Zn at 2.97 Å", "moved_from_there_Å": 0.56, "s_electrons_gained_in_r²SCAN": 0.08, "in_the_perfect_film_in_r²SCAN": {"C_Q_MHz": 87, "η": 0.21}, "C_Q_MHz": {"r²SCAN": 159, "LAK": 164, "HSE06": 171}, "η": {"r²SCAN": 0.13, "LAK": 0.12, "HSE06": 0.1}}], "other_atoms_within_4_Å": {"columns": "the atom (and its neighbours), its distance from the defect in Å, C_Q in MHz in the perfect film in r²SCAN, the same here in r²SCAN, LAK and HSE06, and η here in r²SCAN", "rows": ["Zn 37 (3 O and 1 H, was 4 O) 1.72 29.8 14.8 15.1 15.1 0.96", "O 134 (GaZn2, was InGaZn2) 2.83 -3.56 4.04 3.67 4.27 0.89", "Zn 53 (4 O) 2.85 24.3 17.8 18.1 18.1 0.16", "O 107 (Zn4) 2.93 -2.14 -1.77 -1.68 -1.82 0.76", "O 84 (InGaZn) 2.95 4.88 5.34 4.95 5.56 0.24", "O 86 (InZn3) 2.98 3.77 3.81 3.57 3.99 0.33", "O 127 (In2Zn) 3.04 5.93 5.84 5.32 6.16 0.73", "Ga 23 (4 O) 3.06 23.9 21.9 21.8 22.7 0.37", "O 120 (In2Zn2) 3.09 -2.05 2.22 2.11 2.32 0.72", "O 126 (InGaZn2) 3.17 -1.81 -2.11 -2.01 -2.22 0.55", "O 145 (In3Zn2, was In3Zn) 3.17 1.66 -1.09 -1.07 -1.08 0.79", "O 137 (Ga2Zn, was Ga2Zn2) 3.34 -3.55 5.30 4.94 5.51 0.76", "O 85 (InGaZn) 3.34 4.78 4.51 4.19 4.71 0.31", "Zn 70 (4 O) 3.50 24.8 23.4 23.9 23.5 0.36", "Ga 13 (4 O) 3.73 18.8 -13.6 -13.6 -14.1 0.54", "In 10 (6 O) 3.80 113 132 131 137 0.91", "Zn 31 (4 O) 3.98 37.1 -34.3 -34.8 -35.6 0.85"]}, "run_times": ["r²SCAN ground state, with core levels and field gradients, in VASP, 2 runs (156 atoms): 461 to 666 s each on 16 vCPUs (AMD EPYC, Intel Xeon).", "LAK ground state, with core levels and field gradients, in VASP (156 atoms): 459 s on 16 vCPUs (AMD EPYC).", "HSE06 ground state, with core levels and field gradients, in VASP (156 atoms): 2,689 s on 16 vCPUs (Intel Xeon)."]}